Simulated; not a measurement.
{"formula": "Mg3ZnO4", "space_group": "Cmmm", "property": "point defect", "of": {"defect": "Mg vacancy", "site": ["Mg", "2a", 0, 0, 0]}, "method": {"name": "r²SCAN supercell at one k-point, searched from several starting structures in PBEsol, corrected for its size, and set against HSE06's band edges", "program": "VASP 6.6.1, with our DFT code for the band edges and the permittivity, and pydefect 0.10.1 for the correction", "known_error": "This sort of defect wasn't checked systematically, but donors' levels deeper than 0.1 eV were 0.4 eV from measured ones on average, and anion vacancies' 0.6 eV, and localised holes were up to 0.8 eV too deep; formation energies were 0.5 eV off for Schottky and Frenkel pairs, nearly all in halides, and a like calculation of neutral oxygen vacancies was 0.8 eV off."}, "notes": ["At a charge of 0 or above, the vacancy's holes can bond the anions around it in many ways. So further starting structures brought those anions together, or moved one towards the empty site. The most promising new structures, if any, were also relaxed in r²SCAN, and count where it finds them clearly lower. A still lower one isn't ruled out.", "The remaining notes are on the crystal's structure and ground state.", "The gap in r²SCAN is typically 20 to 30% too narrow, by our tests."], "caution": "Some of these results are doubtful; see the notes after them.", "values": {"host_band_gap_eV": 5.29, "stable_charges": null, "transition_levels": [{"charges": "0/-1", "above_valence_band_eV": null, "below_conduction_band_eV": null}, {"charges": "-1/-2", "above_valence_band_eV": 1.69, "below_conduction_band_eV": 3.6, "kind": "hole localised at the defect"}], "formation_energy_with_fermi_level_at_valence_band_top_eV": {"+2": 3.38, "0": null, "-1": 4.52, "-2": 6.21}, "formation_energy_with_fermi_level_in_mid_gap_eV": 0.93, "growth_for_these_energies": {"favours_the_defect": "most", "chemical_potentials_from_elements_at_0_K_eV": {"Mg": -4.85}, "in_equilibrium_with": ["the phases into which the crystal would decompose, in its place", "O₂ gas at 1000 K and 1 bar", "solid MgO from the Materials Project"]}, "opposite_growth": {"chemical_potentials_from_elements_at_0_K_eV": {"Mg": -2.67}, "in_equilibrium_with": ["the phases into which the crystal would decompose, in its place", "elemental Zn", "solid MgO from the Materials Project", "solid ZnO from the Materials Project"], "adds_to_formation_energy_eV": 2.17}, "unpaired_electrons": {"-1": 1, "-2": 0}, "capture_of_a_carrier": {"charge_before": -1, "captures": "electron", "zero_phonon_line_eV": 3.6, "relaxation_energy_eV": 0.88, "mean_phonon_energy_meV": 72, "huang_rhys_factor": 12.2, "classical_barrier_to_nonradiative_capture_eV": 2.1, "emission_peak_if_radiative_eV": 2.72, "emission_width_at_300_K_eV": 0.63}}, "structure": {"cell": {"a": 5.965, "b": 8.44, "c": 2.987}, "sites": [["Mg", "2a", 0, 0, 0], ["Mg", "4f", 0.25, 0.25, 0.5], ["Zn", "2b", 0.5, 0, 0], ["O", "4h", 0.2452, 0, 0.5], ["O", "4i", 0, 0.2473, 0]], "relaxed_in": "r²SCAN", "starting_structure": "a calculated one from the Alexandria database"}, "ground_state": {"method": "r²SCAN", "program": "our DFT code", "energy_above_hull_meV_per_atom": 24, "magnetic_order": "none"}, "notes_on_the_results": {"notes": ["Charges from +2 to −2 were calculated, in a supercell of 96 atoms whose images lie 10.3 Å apart. There, at one mean-value k-point, away from Γ, VASP relaxed 29 defect structures with PBEsol, and then, with r²SCAN, the best at each charge that the defect held. A relaxation stops, often at its first step in the second functional, once it is predicted to gain under 4 meV more in the first or 8 meV in the second, and that gain is counted. One that runs out of steps may have up to 50 meV left. The size correction (after Kumagai and Oba) uses a static permittivity of 12.0 to 12.8 by axis. Of two sites it is on the one that is lowest at a charge of −2, by 0.16 eV in PBEsol. Its other charges were started only there, and on another site its levels may differ.", "Aligned by the mean electrostatic potential, HSE06's valence-band top lies 0.94 eV below r²SCAN's, and its conduction-band bottom 0.16 eV above r²SCAN's, whose gap is 4.19 eV with the supercell's settings. Unless it is said below, a deep level stays put while those edges move, so its depth changes by that edge's shift.", "The level (0/−1) isn't given: a further hole may well be held like the one before it, but this method can't show how deeply. At the level (−1/−2) the hole is localised on and around one O (one with 4 Mg and 1 Zn neighbours). Its energy is taken from the orbital that it empties, in the distorted cell with that orbital filled, since r²SCAN would spread it out, and moves with the valence-band top from r²SCAN to HSE06.", "At a charge of −2, its 6 nearest O (at first 2.09 Å away) move about 0.15 Å outwards. At a charge of +2, one O atom nearby moves 1.7 Å, into the empty site, and then has 2 O at 1.50 to 1.53 Å. At a charge of −1 the defect has the localised hole. 36% of its orbital is on one O, with 29% on one Zn and 6% on another O nearby. The first O's bond to Zn, of 2.01 Å, shortens by 0.05 Å, and its 4 bonds to Mg, of 2.06 Å, lengthen by 0.07 Å.", "At a charge of 0 it or the atoms near it can rearrange, but the best such structure that was found misses being stable by 0.80 eV where it comes nearest: its 6 nearest O (at first 2.09 Å away) move by up to 0.2 Å outwards and 0.5 Å inwards, and two O have formed a bond of 1.58 Å.", "These energies put the crystal 24 meV per atom above its competing phases of other formulas, which is within the functional's error, so it is taken as level with them, which narrows the chemical potentials' range or fixes them.", "At a charge of −1 the defect can capture an electron from the conduction-band bottom, which frees 3.60 eV. The atoms then move, by 1.0 amu^½ Å in mass-weighted distance, and give 0.88 eV to phonons, so the emission peaks at 2.72 eV. Of that relaxation, 0.42 eV is the correction for the cell's size, mostly for the ions' polarisation beyond it. The motion and its forces are only those within the cell. By the forces that set off that motion, the phonons' mean energy is 72 meV, and so the Huang–Rhys factor is 12. That makes the band 0.59 eV wide at half its height in the cold, and 0.63 eV at 300 K. The two states' parabolas cross 2.1 eV up, which is the classical barrier to capture without light. Any error in HSE06's gap passes into these energies. Stiff modes rule the phonons' mean energy, so the Huang–Rhys factor is a lower bound. In our tests in GaN, this method's emission peaks were 0.15 to 0.9 eV too low.", "These further numbers aren't settled. By r²SCAN's own states, at +2, 0 and −2, without the trapped one, (+2/−2) lies 0.71 eV above the valence-band top.", "By this method a hole also traps itself in the perfect crystal, by 0.63 eV, so no more than the rest of its depth binds it to the defect. Whether a charge more positive than 0 is stable isn't known, since that turns on an energy that this method can't give.", "These numbers aren't settled, and are only for information. The charges that came out stable are +2, −1 and −2. With the Fermi level at the valence-band top, the formation energy came out at 4.36 eV or less at a charge of 0. A bound isn't a run's energy, but that of the next charge with a weakly bound carrier added. Counted from the valence-band top, the runs put the level (+2/−1) at 0.38 eV.", "O₂ is taken as no richer than at 1000 K and 1 bar, and all else is at 0 K. With the Fermi level less than 2.18 eV below the conduction-band bottom its energy is below zero, so it would form until it had pushed the Fermi level back.", "Only the nearest neighbours are listed, so longer bonds may be left out. HSE06 often makes so wide a gap too narrow, by a few tenths of an eV or, in the widest, by over 2 eV, so levels may lie further from one edge or both than is given, and one just inside the true gap may be missed. The edges' error also passes into the formation energies of charged states, and of those with a shallow or localised carrier.", "Another form of this crystal is 1 meV per atom lower, so this one may be unstable to a distortion that this supercell can't hold."]}, "run_times": {"this_property": ["Our DFT code, r²SCAN single point (8 atoms, 120 k-points): 3 s on 4 vCPUs (AMD EPYC).", "Our DFT code, HSE06 single point with band energies (8 atoms, 105 k-points, bands at 4 k-points): 17 s on 16 vCPUs (Intel Xeon).", "Our DFT code, r²SCAN single point with band energies (8 atoms, 250 k-points, bands at 4 k-points): 4 s on 4 vCPUs (AMD EPYC).", "Our DFT code, r²SCAN DFPT Γ-point phonons, permittivity and Born charges with their ground state (8 atoms, 120 k-points, further k-points of its own for the field's response): 10 s on 16 vCPUs (AMD EPYC).", "pydefect, finite-size charge corrections, 29 runs: 1 to 4 s each on 4 vCPUs (AMD EPYC), summing to 61 s.", "Its runs, timed or not, include those on the perfect crystal, and any on an element, but not those behind its hull of competing phases."]}}